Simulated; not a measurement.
{"formula": "LaFeN3", "space_group": "P-1", "property": "infrared spectrum", "method": {"name": "PBEsol+U (U = 3.5 eV on Fe), from the harmonic vibrations at Γ and the Born charges", "program": "dft", "known_error": "In our tests of r²SCAN on 200 measured infrared and Raman lines of 41 crystals, half of the frequencies were within 1.6% and nine in ten within 7%, soft ones worst, but no intensity was compared with a measurement; none of those tests was on a magnet or was in PBEsol+U."}, "notes": ["By symmetry, the optical modes are 15Ag, seen in Raman spectra alone; and 12Au, seen in infrared spectra alone.", "Only a few kinds of bond are examined in naming a mode's motion, so it may also stretch others.", "The lines are at their harmonic, transverse frequencies. Stability away from Γ wasn't calculated. Intensities are areas, averaged over directions and for a mole of the formula as it's written. A relative one has the largest as 100, and is null where symmetry forbids the line. Only the main shares of the kinetic energy are given.", "HSE06, or a U, can also open a gap in a crystal that is really a metal, and an insulator's response then doesn't apply to it.", "The remaining notes are on the crystal's structure and ground state.", "r²SCAN can give a metal moments that are too large, or that the real one lacks, and can choose the wrong order."], "caution": "Some of these results are doubtful; see the notes after them.", "structure": {"cell": {"a": 4.065, "b": 5.432, "c": 6.404, "alpha": 72.73, "beta": 82.2, "gamma": 79.83}, "sites": [["La", "2i", 0.2243, 0.1717, 0.2332], ["Fe", "2i", 0.3606, 0.3914, 0.6682], ["N", "2i", 0.0026, 0.2925, 0.8445], ["N", "2i", 0.3, 0.7291, 0.0871], ["N", "2i", 0.3612, 0.7465, 0.5422]], "relaxed_in": "r²SCAN", "starting_structure": "a guess, made by putting other elements into another crystal's structure, and relaxing or resizing it with learned potentials"}, "values": {"infrared_active_lines": 12, "strongest_line_cm-1": null}, "ground_state": {"method": "r²SCAN", "program": "dft", "energy_above_hull_meV_per_atom": 150, "magnetic_order": "antiferromagnetic"}, "notes_on_the_results": {"notes": ["In r²SCAN the gap is under 0.3 eV, so the crystal was relaxed again in PBEsol+U, with a U of 3.5 eV on Fe. These results are for that crystal, and the structure that is given is the one from which it began. The new cell is 0.2% smaller, and its gap on the k-mesh is 0.09 eV. In PBEsol+U the gap is only 0.07 eV, under our limit of 0.1 eV, below which the response to a field may not be converged. So the spectrum's numbers are only as calculated, and none but the number of lines counts as a value.", "The Born charges, as means over directions and each element's atoms, are 4.52 for La, −0.91 for Fe and −1.20 for N. A line's dipole needn't follow from the mean Born charges, since their principal values run from 3.42 to 5.50 for La, from −3.51 to 0.52 for Fe and from −4.08 to 4.52 for N.", "The crystal has no gap in r²SCAN, and a separate run found one of 0.54 eV in HSE06.", "The remaining notes are on the crystal's structure and ground state.", "The crystal's relaxation began in space group C2/m with 10 atoms in the primitive cell, and didn't keep that symmetry.", "The pattern of the opposed spins is in doubt, since the order that was lowest in rougher runs seems to lack a change of structure by which the ground state gained.", "Against the structure on which the magnetic orders were first compared, the lowest one's relaxation strains the crystal by up to 13.3% and shifts atoms by up to 0.45 Å.", "The ground state's bands, in r²SCAN, touch or overlap only slightly, and that functional can close a real gap."]}, "run_times": {"this_property": ["r²SCAN+U single point, 6 runs (20 atoms, spin-polarised): from 4 s (36 k-points, light settings) to 1.9 min (256 k-points) on 16 vCPUs, summing to 3.0 min.", "r²SCAN+U search for the lowest filling of the orbitals, 2 runs (20 atoms, 12 k-points, spin-polarised, light settings): 26 to 31 s each on 4 vCPUs (Intel Xeon).", "r²SCAN+U relaxation (20 atoms, 80 k-points, spin-polarised, 10 steps): 66 s on 16 vCPUs (Intel Xeon).", "PBEsol+U single point, 4 runs (20 atoms, spin-polarised): from 20 s (36 k-points, light settings) to 36 s (45 k-points) on 4 vCPUs (Intel Xeon), summing to 1.8 min.", "PBEsol+U single point (20 atoms, 324 k-points, spin-polarised): 69 s on 16 vCPUs (Intel Xeon).", "PBEsol+U search for the lowest filling of the orbitals, 2 runs (20 atoms, 12 k-points, spin-polarised, light settings): 14 to 28 s each on 4 vCPUs (Intel Xeon).", "PBEsol+U relaxation (20 atoms, 175 k-points, spin-polarised, 10 steps): 38 s on 16 vCPUs (AMD EPYC).", "PBEsol+U single point with band energies, 3 runs (20 atoms, 324 k-points, spin-polarised): from 28 s (bands at 90 k-points) to 1.8 min (bands at 105 k-points) on 16 vCPUs, summing to 2.9 min.", "PBEsol+U DFPT Γ-point phonons, permittivity and Born charges with their ground state (20 atoms, 175 k-points, 280-point k-mesh for the density and further k-points of its own for the field's response, spin-polarised): 12 min on 32 vCPUs (Intel Xeon).", "Together these used 9.0 vCPU-hours."]}}